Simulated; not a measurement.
{"formula": "SrAu2O4", "space_group": "I4_1/a", "property": "point defect", "of": {"defect": "interstitial Sr"}, "method": {"name": "r²SCAN supercell at one k-point, searched from several starting structures in PBEsol, corrected for its size, and set against HSE06's band edges", "program": "VASP 6.6.1, with our DFT code for the band edges and the permittivity, and pydefect 0.10.1 for the correction", "known_error": "This sort of defect wasn't checked systematically, but donors' levels deeper than 0.1 eV were 0.4 eV from measured ones on average, and anion vacancies' 0.6 eV; formation energies were 0.5 eV off for Schottky and Frenkel pairs, nearly all in halides, and a like calculation of neutral oxygen vacancies was 0.8 eV off."}, "notes": ["Charges from +2 to 0 were calculated, in a supercell of 70 atoms whose images lie 10.2 Å apart. There, at one mean-value k-point, away from Γ, VASP relaxed 18 defect structures with PBEsol, and then, with r²SCAN, the best at each charge that the defect held. A relaxation stops, often at its first step in the second functional, once it is predicted to gain under 4 meV more in the first or 8 meV in the second, and that gain is counted. One that runs out of steps may have up to 50 meV left. The size correction (after Kumagai and Oba) uses a static permittivity of 8.9 to 10.8 by axis.", "Only its likeliest places were calculated, so a lower one may have been missed. Only the nearest neighbours are listed, so longer bonds may be left out. HSE06 often makes so wide a gap too narrow, by a few tenths of an eV or, in the widest, by over 2 eV, so levels may lie further from one edge or both than is given, and one just inside the true gap may be missed. The edges' error also passes into the formation energies of charged states, and of those with a shallow or localised carrier.", "The remaining notes are on the crystal's structure and ground state.", "In our tests on compounds of Rh, Ir, Pd, Pt or Au with oxygen or a halogen, the gap in r²SCAN was typically 30 to 50% narrower than HSE06's, which may itself be too wide.", "With spin–orbit coupling a gap in r²SCAN is usually too narrow, so it needn't be nearer the real one than the gap without."], "structure": {"origin_choice": 2, "cell": {"a": 6.213, "c": 10.188}, "sites": [["Sr", "4a", 0, 0.25, 0.125], ["Au", "8d", 0, 0, 0.5], ["O", "16f", 0.151, 0.4692, 0.3268]], "relaxed_in": "r²SCAN", "starting_structure": "a measured one from the Crystallography Open Database"}, "values": {"host_band_gap_eV": 3.25, "stable_charges": [2, 0], "further_charges_may_be_stable": true, "transition_levels": [{"charges": "+2/0", "above_valence_band_eV": 1.59, "below_conduction_band_eV": 1.67}], "formation_energy_with_fermi_level_at_valence_band_top_eV": {"+2": 1.95, "+1": 4.24, "0": 5.12}, "formation_energy_with_fermi_level_in_mid_gap_eV": 5.12, "growth_for_these_energies": {"chemical_potentials_from_elements_at_0_K_eV": {"Sr": -5.19}, "in_equilibrium_with": ["elemental Au", "solid Sr₅Au₂O₈ from the Materials Project"]}}, "ground_state": {"method": "r²SCAN", "program": "our DFT code", "energy_above_hull_meV_per_atom": 0, "magnetic_order": "none"}, "notes_on_the_results": {"notes": ["Aligned by the mean electrostatic potential, HSE06's valence-band top lies 0.92 eV below r²SCAN's, and its conduction-band bottom 0.43 eV above r²SCAN's, whose gap is 1.90 eV with the supercell's settings. These values leave out spin–orbit coupling, which narrows the ground state's gap by 0.11 eV. Unless it is said below, a deep level stays put while those edges move, so its depth changes by that edge's shift.", "The level (+2/0) takes more than one electron at once (negative U), and there the charge +1 lies 0.70 eV higher.", "At a charge of +2, it has 3 O at 2.27 to 2.46 Å and 1 Sr at 2.72 Å, and one Sr atom has moved 1.4 Å away from it. At a charge of 0, it has 5 O at 2.27 to 2.69 Å, and one Au atom has moved 2.4 Å away from it.", "By these energies the crystal can't form from O₂ at 1000 K and 1 bar (−1.10 eV for O), so the growth that needs the least of that gas is taken, whether or not it is the best. From its element at 0 K, whatever else that would form, it costs 5.19 eV less.", "No run was made at a negative charge, since the search stops where PBEsol shows no level of the defect's own for more electrons, so such a state isn't ruled out. At charges of +2 and 0, seven of the structures began with this Sr exchanged with a nearby Au. Low-lying results were relaxed at neighbouring charges too. The promising ones were relaxed with r²SCAN too, and were to count only where they lay over 0.05 eV below the best other structure. In VASP's runs with r²SCAN, those led to a lower structure than the rest of the search did, by 1.38 eV at 0. At 0 this Sr has taken the place of one Au, and lies 0.56 Å from that site. So the defect is there really Sr on Au's site, with an interstitial Au 2.89 Å away. At 0 that Au has 2 O at 1.96 to 2.01 Å. No barrier between the forms was calculated, so a higher one may persist, with other levels. Not every stable charge has that form, and a level between two forms holds only in equilibrium, since the atoms have to change places. Once this Sr has the site of one Au, and that atom lies about 3.4 Å away or more, the two are taken as separate defects, and aren't counted here. Those may together cost less."]}, "run_times": {"this_property": ["Our DFT code, r²SCAN single point (14 atoms, 4×4×4 k-mesh): 8 s on 4 vCPUs (AMD EPYC).", "Our DFT code, HSE06 single point with band energies (14 atoms, 4×4×4 k-mesh, bands at 2 k-points): 44 s on 16 vCPUs (AMD EPYC).", "Our DFT code, r²SCAN single point with band energies (14 atoms, 5×5×5 k-mesh, bands at 4 k-points): 10 s on 4 vCPUs (AMD EPYC).", "Our DFT code, r²SCAN DFPT Γ-point phonons, permittivity and Born charges with their ground state (14 atoms, 75 k-points, further k-points of its own for the field's response): 20 s on 16 vCPUs (AMD EPYC).", "pydefect, finite-size charge corrections, 13 runs: 2 to 3 s each on 4 vCPUs, summing to 30 s.", "Its runs, timed or not, include those on the perfect crystal, and any on an element, but not those behind its hull of competing phases."]}}